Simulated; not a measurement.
{"title": "On β-ZrF₄(100), one Zr atom takes 4 Cl in exchange for the surface's halide", "sort": "ligand exchange", "process": "A model of a step in thermal atomic layer etching. Materials and reagents are varied systematically, so this pair needn't be a known or workable etch.", "surface": "β-ZrF₄(100). The reacting atom is one of the top Zr atoms, chosen for its low coordination. It starts with 6 F as neighbours, of which 1 F is terminal.", "notation": "Each energy is that of its equation's right side less the left, so it's negative where energy is released. What isn't in square brackets is a gas.", "series": [{"series": "On fluorides and fluorinated surfaces, a metal atom takes 4 Cl in exchange for the surface's halide", "what_changes": "the surface", "here": "β-ZrF₄(100)"}, {"series": "On surfaces of ZrF₄, a metal atom takes 4 Cl in exchange for the surface's halide", "what_changes": "the face or the site", "here": "β-ZrF₄(100)"}, {"series": "On β-ZrF₄(100), one Zr atom takes 4 of an anionic ligand in exchange for the surface's halide", "what_changes": "the ligand", "here": "Cl"}, {"series": "On β-ZrF₄(100), one Zr atom takes one Cl after another", "what_changes": "their number", "here": 4}, {"series": "On fluorides and fluorinated surfaces, a metal atom takes as many Cl as its valence", "what_changes": "the surface", "here": "β-ZrF₄(100)"}], "method": {"slab": "The slab was cut from the crystal, at r²SCAN+rVV10's lattice, as a stoichiometric and nonpolar one whose ending the learned potential PET-MAD chose. Both its sides were relaxed in r²SCAN+rVV10 before its lowest atoms were held. For this record DFT relaxed all but the 54 held atoms of the slab's 160 (Zr₃₂F₁₂₈), in a periodic cell of 12.59 by 12.59 Å at 75° (1.54 nm²) that is 32.5 Å high.", "dft": "Plane-wave PAW DFT in our DFT code, with a cutoff of 570 eV (around which the plane waves fade out), the Γ point alone, Gaussian smearing of 0.02 eV and a dipole correction. Each gas is one molecule in a box, at the same cutoff. Structures were converged on r²SCAN+rVV10's own forces, to 0.03 eV/Å unless a doubt says otherwise, by our optimiser, in which a learned potential only chooses the next point. Each energy is then a single point with a search for lower electronic states, magnetic ones included. The values in HSE06-D3(BJ), rev-vdW-DF2, RPBE and ωB97M-V are such single points on r²SCAN+rVV10's structures, and not those methods' own minima or saddles. RPBE has no dispersion term, so can put a state that dispersion binds, as it does a large adsorbed molecule, far too high.", "search": "Each changed surface was searched with the potential PET-MAD-S 1.6, learned from r²SCAN without spin, with D3(BJ) added, in 432 to 480 relaxations from random starts, short hot dynamics, ligands placed anew and hops of anions. Only forms in which every ligand is whole and bonded to the reacting atom, and no other metal atom has moved by over 1.6 Å, were counted. Those counts include a deeper search, from new starts and with more moves of anions, for the surface with 3 Cl on its Zr atom and 3 F fewer, the surface with 4 Cl on its Zr atom and 4 F fewer and the surface without its Zr atom and 4 F. The vacancy was also searched without the limit on moves, which gained 0.1 eV at most. Molecules' shapes and spins were searched with the learned potential OrbMol-v2. DFT relaxed the lowest one or few of each, and its own lowest is given. A lower form may exist.", "crystal": "The bulk crystal is ZrF₄ in the space group C2/c, relaxed in r²SCAN+rVV10, with a 3×3×4 mesh of k-points."}, "known_errors": ["This sort missed our check against the temperatures at which chlorosilanes and TiCl₄ begin to etch fluoride powders, which tests only an order. Over 17 cases, the energy of an atom's whole removal from one flat face in r²SCAN+rVV10 put 28 of 38 like pairs (74%) in the measured order, where the mark was 75% and chance gives 50%. Those cases rest on seven slabs, and no other ligand or sort of surface was tested.", "A search with twice the effort and another seed led DFT to a form of one of the changed surfaces over 0.1 eV lower in 11 of 46 repeated cases (by up to 1.33 eV). Those repeats were made without any deeper search. On halides, slabs with 1.5 to 2.1 times the atoms changed 12 cases' energies by 0.076 eV on average (2.1% of their mean size), and by at most 0.22. VASP, on the same structures and where it found the same total moments, changed 26 cases' energies by 0.035 eV on average (1.3% of their mean size), and by at most 0.18. A finer k-mesh changed 24 cases' energies by 0.007 eV on average (0.2% of their mean size), and by at most 0.08.", "With two or more ligands on the atom, one search alone can miss a far lower form. ", "Molecules and crystals passed our check of the changes between like cases, against measured or tabulated enthalpies, which include the vibrations that these energies lack. r²SCAN+rVV10's mean errors, with their shares of the enthalpies' mean size, were 0.17 eV (5%) for 19 sublimations of halides, 0.10 eV (9%) for 13 gaseous dimers and adducts, 0.31 eV (33%) for 9 gas reactions that each exchange two to four F for Cl (half of it from InF₃ alone) and 0.33 eV (35%) for 4 reactions that form gaseous acetylacetonates. In the first two groups its values mostly lie above the enthalpies. On r²SCAN+rVV10's structures the four shares were 4, 8, 50 and 52% in HSE06-D3(BJ); 11, 10, 39 and 46% in rev-vdW-DF2; 43, 42, 41 and 53% in RPBE; 4, 5, 35 and 24% in ωB97M-V.", "Energies are electronic ones, extrapolated to no smearing, with no zero-point, thermal or entropy terms and no spin–orbit coupling. They hold for this slab and coverage, and the slab's size wasn't varied for this case.", "These are differences between minima. No barrier was calculated, nor any decomposition of the ligands, and each gas is the one written molecule, though some would condense or form larger ones."], "values": [{"quantity": "energy to take up the last ligand from its acid", "definition": "[the surface with 3 Cl on its Zr atom and 3 F fewer] + HCl → [the surface with 4 Cl on its Zr atom and 4 F fewer] + HF", "eV": {"r²SCAN+rVV10": 0.81, "HSE06-D3(BJ)": 0.68, "rev-vdW-DF2": 0.76, "RPBE": 0.91, "ωB97M-V": 0.82}, "agreement": "The 4 methods with dispersion agree on the sign, and span 0.14 eV, or 17% of r²SCAN+rVV10's value. RPBE, without dispersion, has the same sign as r²SCAN+rVV10."}, {"quantity": "energy for the atom to leave with its ligands", "definition": "[the surface with 4 Cl on its Zr atom and 4 F fewer] → [the surface without its Zr atom and 4 F] + ZrCl₄", "eV": {"r²SCAN+rVV10": 2.24, "HSE06-D3(BJ)": 2.06, "rev-vdW-DF2": 1.45, "RPBE": -1.08, "ωB97M-V": 2.36}, "agreement": "The 4 methods with dispersion agree on the sign, and span 0.91 eV, or 41% of r²SCAN+rVV10's value. RPBE, without dispersion, has the opposite sign to r²SCAN+rVV10."}, {"quantity": "energy for the atom to leave as its plain halide", "definition": "[the starting surface] → [the surface without its Zr atom and 4 F] + ZrF₄", "eV": {"r²SCAN+rVV10": 3.45, "HSE06-D3(BJ)": 3.1, "rev-vdW-DF2": 2.56, "RPBE": 0.65, "ωB97M-V": 3.49}, "agreement": "The 4 methods with dispersion agree on the sign, and span 0.93 eV, or 27% of r²SCAN+rVV10's value. RPBE, without dispersion, has the same sign as r²SCAN+rVV10."}, {"quantity": "energy of the whole removal from this site", "definition": "[the starting surface] + 4 HCl → [the surface without its Zr atom and 4 F] + ZrCl₄ + 4 HF", "eV": {"r²SCAN+rVV10": 4.24, "HSE06-D3(BJ)": 3.66, "rev-vdW-DF2": 3.45, "RPBE": 1.62, "ωB97M-V": 4.37}, "agreement": "The 4 methods with dispersion agree on the sign, and span 0.92 eV, or 22% of r²SCAN+rVV10's value. RPBE, without dispersion, has the same sign as r²SCAN+rVV10."}, {"quantity": "energy of the whole removal from the bulk crystal", "definition": "[one Zr atom's share of the bulk crystal] + 4 HCl → ZrCl₄ + 4 HF", "eV": {"r²SCAN+rVV10": 3.38, "HSE06-D3(BJ)": 2.84, "rev-vdW-DF2": 2.78, "RPBE": 1.34, "ωB97M-V": 3.5}, "agreement": "The 4 methods with dispersion agree on the sign, and span 0.72 eV, or 21% of r²SCAN+rVV10's value. RPBE, without dispersion, has the same sign as r²SCAN+rVV10."}, {"quantity": "energy to take up the last ligand from another reagent", "definition": "[the surface with 3 Cl on its Zr atom and 3 F fewer] + SiCl₄ → [the surface with 4 Cl on its Zr atom and 4 F fewer] + SiFCl₃", "eV": {"r²SCAN+rVV10": 0.26, "HSE06-D3(BJ)": 0.24, "rev-vdW-DF2": 0.28, "RPBE": 0.45, "ωB97M-V": 0.3}, "agreement": "The 4 methods with dispersion agree on the sign, and span 0.06 eV, or 23% of r²SCAN+rVV10's value. RPBE, without dispersion, has the same sign as r²SCAN+rVV10."}, {"quantity": "energy of the whole removal from this site by that reagent", "definition": "[the starting surface] + 4 SiCl₄ → [the surface without its Zr atom and 4 F] + ZrCl₄ + 4 SiFCl₃", "eV": {"r²SCAN+rVV10": 2.06, "HSE06-D3(BJ)": 1.92, "rev-vdW-DF2": 1.53, "RPBE": -0.23, "ωB97M-V": 2.28}, "agreement": "The 4 methods with dispersion agree on the sign, and span 0.75 eV, or 36% of r²SCAN+rVV10's value. RPBE, without dispersion, has the opposite sign to r²SCAN+rVV10."}], "notes": ["In the search for the surface with 3 Cl on its Zr atom and 3 F fewer, the learned potential met a form 0.12 eV below its own lowest, in which a ligand was no longer bonded to the reacting atom, and which DFT didn't calculate. That form was passed over, so the state may be metastable.", "In the search for the surface with 4 Cl on its Zr atom and 4 F fewer, the learned potential met a form 0.58 eV below its own lowest, in which a ligand was no longer bonded to the reacting atom, and which DFT didn't calculate. That form was passed over, so the state may be metastable."], "states": {"about": "All of these are r²SCAN+rVV10's, unless a key names another method. An atom's number is its place in the cell, and a bonded neighbour is any atom within about 1.3 times the sum of the covalent radii. A slab's gap and edges are those of the whole thin slab at its k-points, surface states and underside included, so they aren't the material's own. Where a molecule has no bound empty level, its LUMO is a state of its box. The dipole is the whole cell's, and is positive where its positive end is on top. Numbers differ from state to state. Positions are those of the reacting atom, its ligands and their bonded neighbours, or of the atoms around a vacancy, with the vacuum along +z.", "each": [{"state": "the starting surface", "formula": "Zr₃₂F₁₂₈", "bonded_neighbours_Å": {"Zr25": "F143 1.87, F133 2.02, F110 2.03, F119 2.04, F124 2.05, F116 2.12"}, "bonds_that_tie_it_to_the_surface_Å": {"Zr25": [2.02, 2.03, 2.04, 2.05, 2.12]}, "bader_charges_e": {"Zr25": 2.88}, "gap_eV": {"r²SCAN+rVV10": 5.56, "HSE06-D3(BJ)": 7.06}, "band_edges_from_the_vacuum_eV": {"r²SCAN+rVV10": {"highest_filled": -10.82, "lowest_empty": -5.26}, "HSE06-D3(BJ)": {"highest_filled": -11.98, "lowest_empty": -4.92}}, "dipole_e_Å": 0.01, "positions_Å": "Zr25 15.18 11.83 17.91; F110 17.09 11.22 18.23; F116 15.98 12.85 16.23; F119 13.26 11.81 17.20; F124 15.23 10.32 16.52; F133 14.82 13.74 18.44; F143 14.66 11.03 19.52"}, {"state": "the surface with 3 Cl on its Zr atom and 3 F fewer", "formula": "Zr₃₂Cl₃F₁₂₅", "other_starts_relaxed_by_dft_lie_higher_by_eV": [0.2, 0.28, 0.34, 0.54], "bonded_neighbours_Å": {"Zr25": "F118 2.10, F123 2.10, F115 2.18, F132 2.20, Cl159 2.34, Cl158 2.39, Cl160 2.78"}, "bonds_that_tie_it_to_the_surface_Å": {"Zr25": [2.1, 2.1, 2.18, 2.2]}, "ligands'_bonds_to_metal_atoms_Å": ["Cl: Cl158–Zr25 2.39", "Cl: Cl159–Zr25 2.34", "Cl: Cl160–Zr24 2.46, Cl160–Zr25 2.78"], "rise_from_its_starting_place_Å": 0.09, "bader_charges_e": {"Zr25": 2.66, "Cl158": -0.6, "Cl159": -0.56, "Cl160": -0.65, "sum over the ligands": -1.81}, "gap_eV": {"r²SCAN+rVV10": 3.62, "HSE06-D3(BJ)": 4.63}, "dipole_e_Å": 0.03}, {"state": "the surface with 4 Cl on its Zr atom and 4 F fewer", "formula": "Zr₃₂Cl₄F₁₂₄", "other_starts_relaxed_by_dft_lie_higher_by_eV": [0.38, 0.42, 0.59], "bonded_neighbours_Å": {"Zr25": "F123 2.07, F118 2.09, F115 2.22, Cl159 2.35, Cl157 2.39, Cl158 2.72, Cl160 2.78"}, "bonds_that_tie_it_to_the_surface_Å": {"Zr25": [2.07, 2.09, 2.22]}, "ligands'_bonds_to_metal_atoms_Å": ["Cl: Cl157–Zr25 2.39", "Cl: Cl158–Zr24 2.46, Cl158–Zr25 2.72", "Cl: Cl159–Zr25 2.35", "Cl: Cl160–Zr21 2.41, Cl160–Zr25 2.78"], "rise_from_its_starting_place_Å": 0.14, "bader_charges_e": {"Zr25": 2.61, "Cl157": -0.6, "Cl158": -0.64, "Cl159": -0.55, "Cl160": -0.63, "sum over the ligands": -2.42}, "gap_eV": {"r²SCAN+rVV10": 3.55, "HSE06-D3(BJ)": 4.56}, "band_edges_from_the_vacuum_eV": {"r²SCAN+rVV10": {"highest_filled": -8.73, "lowest_empty": -5.18}, "HSE06-D3(BJ)": {"highest_filled": -9.38, "lowest_empty": -4.82}}, "dipole_e_Å": 0.07, "positions_Å": "Zr21 18.85 9.62 17.89; Zr24 13.94 15.88 17.91; Zr25 15.05 11.82 18.05; F115 15.78 12.89 16.25; F118 13.26 11.68 16.98; F123 15.41 10.37 16.61; Cl157 16.59 13.37 19.03; Cl158 13.32 13.73 18.91; Cl159 13.94 10.62 19.73; Cl160 16.93 10.15 19.25"}, {"state": "HCl", "formula": "HCl", "bonded_neighbours_Å": {"H1": "Cl2 1.28"}, "bader_charges_e": {"H1": 0.29, "Cl2": -0.29}}, {"state": "HF", "formula": "HF", "bonded_neighbours_Å": {"H1": "F2 0.92"}, "bader_charges_e": {"H1": 0.72, "F2": -0.72}}, {"state": "the surface without its Zr atom and 4 F", "formula": "Zr₃₁F₁₂₄", "other_starts_relaxed_by_dft_lie_higher_by_eV": [0.0, 0.06, 0.11, 0.2], "bonded_neighbours_Å": {"F121": "Zr27 1.91", "F129": "Zr24 1.89", "F109": "Zr21 1.89", "Zr24": "F139 1.89, F129 1.89, F114 2.02, F115 2.12, F140 2.15, F120 2.17", "Zr21": "F109 1.89, F137 1.89, F138 2.05, F110 2.08, F112 2.13, F124 2.15", "Zr23": "F144 1.86, F111 2.04, F113 2.07, F116 2.07, F132 2.08, F123 2.09", "Zr26": "F89 2.03, F69 2.04, F120 2.05, F91 2.05, F67 2.09, F131 2.10, F128 2.11", "F116": "Zr23 2.07, Zr7 2.21"}, "gap_eV": {"r²SCAN+rVV10": 5.34, "HSE06-D3(BJ)": 6.87}, "dipole_e_Å": -0.05, "positions_Å": "Zr21 18.72 9.60 18.00; Zr23 11.12 11.19 16.97; Zr24 13.94 15.61 17.89; Zr26 16.74 14.57 15.05; F109 17.22 10.01 19.06; F116 12.07 10.85 15.17; F121 15.20 10.43 16.27; F129 13.27 13.93 18.42"}, {"state": "ZrCl₄", "formula": "ZrCl₄", "bonded_neighbours_Å": {"Zr1": "Cl5 2.32, Cl2 2.32, Cl4 2.32, Cl3 2.32"}, "bader_charges_e": {"Zr1": 2.35, "Cl2": -0.59, "Cl3": -0.59, "Cl4": -0.59, "Cl5": -0.59}, "homo_lumo_gap_eV": {"r²SCAN+rVV10": 5.3, "HSE06-D3(BJ)": 6.2}, "positions_Å": "Zr1 7.98 7.99 7.93; Cl2 9.73 6.72 7.08; Cl3 6.27 6.58 8.64; Cl4 8.74 9.26 9.72; Cl5 7.17 9.41 6.27"}, {"state": "ZrF₄", "formula": "ZrF₄", "bonded_neighbours_Å": {"Zr1": "F5 1.90, F3 1.90, F2 1.90, F4 1.90"}, "bader_charges_e": {"Zr1": 2.75, "F5": -0.69}}, {"state": "SiCl₄", "formula": "SiCl₄", "bonded_neighbours_Å": {"Si1": "Cl3 2.02, Cl2 2.02, Cl5 2.02, Cl4 2.02"}, "bader_charges_e": {"Si1": 3.03, "Cl5": -0.76}}, {"state": "SiFCl₃", "formula": "SiCl₃F", "bonded_neighbours_Å": {"Si1": "F2 1.57, Cl3 2.01, Cl4 2.01, Cl5 2.01"}, "bader_charges_e": {"Si1": 3.14, "F2": -0.86, "Cl5": -0.76}}]}, "run_times": ["r²SCAN+rVV10 relaxation in our DFT code, with the learned potential PET-MAD choosing the steps, 21 runs (155 to 160 atoms): 52 to 138 s each on 16 vCPUs (AMD EPYC, Intel Xeon).", "r²SCAN+rVV10 single point in our DFT code, with a search for lower electronic states, 21 runs (155 to 160 atoms): 105 to 319 s each on 16 vCPUs (AMD EPYC, Intel Xeon).", "search for low forms with the learned potential PET-MAD and D3(BJ), 9 runs (155 to 160 atoms): 1,837 to 5,418 s each on 16 vCPUs (AMD EPYC, Intel Xeon).", "search for low forms with the learned potential PET-MAD and D3(BJ), 3 runs (155 to 160 atoms): 2,904 to 3,748 s each on 32 vCPUs (AMD EPYC).", "rev-vdW-DF2 single point in our DFT code, with a search for lower electronic states, 5 runs (155 to 160 atoms): 51 to 189 s each on 16 vCPUs (AMD EPYC, Intel Xeon).", "RPBE single point in our DFT code, with a search for lower electronic states, 5 runs (155 to 160 atoms): 42 to 72 s each on 16 vCPUs (AMD EPYC).", "HSE06-D3(BJ) single point in our DFT code, with a search for lower electronic states, 2 runs (155 to 160 atoms): 21 to 23 s each on one H200.", "ωB97M-V single point in our DFT code, with a search for lower electronic states (160 atoms): 59 s on one H200.", "HSE06-D3(BJ) single point in our DFT code, with a search for lower electronic states, 2 runs (160 atoms): 1,696 to 2,078 s each on 16 vCPUs (AMD EPYC 9755, Intel Xeon).", "ωB97M-V single point in our DFT code, with a search for lower electronic states, 2 runs (160 atoms): 2,999 to 5,124 s each on 16 vCPUs (AMD EPYC, Intel Xeon).", "search for a molecule's low forms with the learned potential OrbMol-v2, 6 runs (2 to 5 atoms): 9 to 18 s each on 8 vCPUs (AMD EPYC, Intel Xeon).", "r²SCAN+rVV10 relaxation of a molecule in our DFT code, with the learned potential OrbMol-v2 choosing the steps, 6 runs (2 to 5 atoms): 12 to 17 s each on 16 vCPUs (AMD EPYC).", "r²SCAN+rVV10 single point of a molecule in our DFT code, with a search for lower electronic states, 6 runs (2 to 5 atoms): 31 to 44 s each on 8 vCPUs (AMD EPYC).", "rev-vdW-DF2 single point of a molecule in our DFT code, with a search for lower electronic states, 6 runs (2 to 5 atoms): 18 to 26 s each on 8 vCPUs (AMD EPYC).", "RPBE single point of a molecule in our DFT code, with a search for lower electronic states, 6 runs (2 to 5 atoms): 9 to 12 s each on 8 vCPUs (AMD EPYC).", "HSE06-D3(BJ) single point of a molecule in our DFT code, with a search for lower electronic states, 4 runs (2 to 5 atoms): 17 to 28 s each on 8 vCPUs (AMD EPYC).", "ωB97M-V single point of a molecule in our DFT code, with a search for lower electronic states, 4 runs (2 to 5 atoms): 60 to 99 s each on 8 vCPUs (AMD EPYC).", "HSE06-D3(BJ) single point in our DFT code, with a search for lower electronic states (155 atoms): 22 s on one H100.", "ωB97M-V single point in our DFT code, with a search for lower electronic states, 2 runs (155 atoms): 62 to 63 s each on one H100.", "HSE06-D3(BJ) single point of a molecule in our DFT code, with a search for lower electronic states, 2 runs (5 atoms): 12 s each on one H200.", "ωB97M-V single point of a molecule in our DFT code, with a search for lower electronic states (5 atoms): 21 s on one H100.", "ωB97M-V single point of a molecule in our DFT code, with a search for lower electronic states (5 atoms): 14 s on one H200.", "r²SCAN+rVV10 single point of the bulk crystal in our DFT code, with a search for lower electronic states (30 atoms): 18 s on 16 vCPUs (AMD EPYC).", "rev-vdW-DF2 single point of the bulk crystal in our DFT code, with a search for lower electronic states (30 atoms): 11 s on 16 vCPUs (AMD EPYC).", "RPBE single point of the bulk crystal in our DFT code, with a search for lower electronic states (30 atoms): 10 s on 16 vCPUs (AMD EPYC).", "HSE06-D3(BJ) single point of the bulk crystal in our DFT code, with a search for lower electronic states (30 atoms): 23 s on one H200.", "ωB97M-V single point of the bulk crystal in our DFT code, with a search for lower electronic states (30 atoms): 36 s on one H200."]}